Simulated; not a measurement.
{"formula": "YGa3", "space_group": "R-3m", "property": "relaxed structure and formation energy", "method": {"name": "r²SCAN", "program": "dft", "known_error": "On alloys and other crystals with few anions or none in our tests, it missed measured formation enthalpies by 0.05 eV per atom and volumes by 1.5% on average. Its competing phases and elements may have used any of our builds. Put on one zero, their energies agreed within 0.13 meV per atom in nine of ten, but about one magnetic run in fifty ended in another state."}, "notes": ["A learned potential took the relaxation's first steps, and DFT finished it. No distortion of lower symmetry was looked for, except any that an order of spins or orbitals brings, so the crystal may be unstable against one.", "The hull is built from a list of measured and predicted phases of these elements, in the same method. Most of those were relaxed by a learned potential and then loosely by DFT, which in a few left the potential's cell as it was.", "In our tests the cohesive energies of 22 transition metals missed by 0.4 eV per atom on average, and a compound carries its elements' errors in proportion.", "The states at the Fermi level are averaged over about 0.1 eV.", "A label such as Y1 counts that element's sites, in the structure's order.", "The formation energy is relative to hcp Y (ferromagnetic in r²SCAN, unlike the real metal; the moments lower that metal by about 40 meV per Y atom) and α-Ga."], "structure": {"cell": {"a": 6.216, "c": 27.429}, "sites": [["Y", "6c", 0, 0, 0.1319], ["Y", "6c", 0, 0, 0.2877], ["Ga", "18h", 0.1399, 0.8601, 0.4565], ["Ga", "18h", 0.1601, 0.8399, 0.0415]], "relaxed_in": "r²SCAN", "before_relaxation": {"source": "a guess, made by putting other elements into another crystal's structure, and relaxing or resizing it with learned potentials", "space_group": "R-3m", "cell": {"a": 6.214, "c": 27.666}, "sites": [["Y", "6c", 0, 0, 0.1329], ["Y", "6c", 0, 0, 0.2872], ["Ga", "18h", 0.1399, 0.8601, 0.4562], ["Ga", "18h", 0.1595, 0.8405, 0.0411]]}}, "values": {"formation_energy_eV_per_atom": -0.566, "energy_above_hull_meV_per_atom": 22, "cohesive_energy_eV_per_atom": 3.73, "band_gap_eV": 0.0, "states_at_fermi_level_per_eV_per_atom": 0.27, "unenhanced_sommerfeld_coefficient_mJ_per_K2_per_mol_of_atoms": 0.63, "density_g_per_cm3": 6.47, "volume_Å3_per_atom": 19.12, "magnetic_order": "none", "dimensions_of_bonding": 3, "is_polar": false, "nearest_neighbours_Å": {"Ga–Ga": 2.61, "Y–Ga": 2.98}, "neighbours": {"Y1": "12 Ga (3 at 2.99, 3 at 3.02 and 6 at 3.13 Å) [anticuboctahedron]", "Y2": "12 Ga (3 at 2.98, 3 at 3.03 and 6 at 3.11 Å) [cuboctahedron]", "Ga1": "6 Ga (2 at 2.61 and 4 at 2.82 Å) and 4 Y (1 at 2.98, 1 at 2.99 and 2 at 3.13 Å)", "Ga2": "8 Ga at 2.82 to 3.23 Å and 4 Y (1 at 3.02, 1 at 3.03 and 2 at 3.11 Å) [cuboctahedron]"}, "lowest_mixture_of_other_formulas": [{"formula": "Y3Ga8", "space_group": "C2/m", "share_of_atoms": 0.825, "formation_energy_eV_per_atom": -0.64, "structure_is_by_analogy": true}, {"formula": "YGa6", "space_group": "P4/nbm", "share_of_atoms": 0.175, "formation_energy_eV_per_atom": -0.345, "structure_is_from": "the Materials Project"}], "energy_above_that_mixture_meV_per_atom": 22}, "notes_on_the_results": {"notes": ["Another structure of this formula, one from the Materials Project in space group P6_3/mmc, lies 14 meV per atom below the crystal. That structure has a formation energy of −0.580 eV per atom and 19.1 Å³ per atom, and is listed with 8 atoms in its primitive cell. On its own mesh of k-points, that structure's gap is zero in r²SCAN.", "The relaxed crystal is itself among the listed phases, one built by analogy with a form of DyGa₃.", "No moments survive from a start with parallel spins.", "Its electrons could fill whole bands, but these overlap the next by at least 0.96 eV."]}, "run_times": {"relaxation_and_ground_state": ["The learned potential PET-MAD, first guess at the structure, which DFT may not use (16 atoms): 14 s on 4 vCPUs (Intel Xeon).", "r²SCAN single point, 3 runs (16 atoms): from 10 s (108 k-points, light settings) to 18 s (108 k-points, spin-polarised, light settings) on 4 vCPUs (AMD EPYC), summing to 45 s.", "r²SCAN single point (16 atoms, 320 k-points): 8 s on 16 vCPUs (AMD EPYC).", "r²SCAN relaxation (16 atoms, 196 k-points, 5 steps): 11 s on 16 vCPUs (AMD EPYC).", "r²SCAN single point with band energies (16 atoms, 196 k-points, bands at 98 k-points): 18 s on 16 vCPUs (AMD EPYC).", "Together these used 14 vCPU-minutes."]}}